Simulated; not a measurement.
{"material": "amorphous Si₇₀Ge₃₀ oxide", "family": "silicate glasses and oxynitrides", "design": {"base": "Si", "second": "Ge", "second_percent": 30, "third": null, "third_percent": 0, "fourth": null, "fourth_percent": 0, "nitrogen": 0}, "nominal_atomic_percent": {"Ge": 10.0, "O": 66.67, "Si": 23.33}, "method": "One cell of this glass, which learned potentials quenched from the melt and DFT then relaxed. One cell's values scatter about the glass's. Springs kept the hot anions from pairing. So fast a quench leaves more disorder than a real glass has, and the composition may really crystallise or unmix. VASP then calculated the cells in r²SCAN+rVV10 at one k-point, without spin. A learned potential proposes how the ions follow a strain or a field, and directions in which it slides are pinned. That can leave one cell's modulus a fifth too high. The moduli are Voigt's averages, an upper bound. Neighbours are counted within 1.32 times the cation's usual distance to its three nearest anions, and their means are over the cations. The mean bond length averages each kind of bond's median. The formation energy is from the elements' crystals and molecules, with no correction. The electrons' responses are plain r²SCAN's. The spectrum is of independent electrons on a finer mesh, with the empty bands raised by HSE06's shift. Tauc's line is fitted where α is 30,000 to 100,000 per cm, and no gap is given where it ends well below the cells' lowest transitions. The index is at 633 nm, from ε∞ in a finite field, with that spectrum's dispersion.", "check_against_measurements": {"summary": "Against measurements on dense films and bulk glasses of oxides and oxynitrides, this method's mean error, and its root-mean-square error in a change, were: density 1% low and 5% (45 cases); Young's modulus 18% low and 21% (29 cases); index 1% high and 3% (34 cases); dielectric constant κ 3% low and 37% (76 cases); Tauc gap 13% low and 23% (31 cases, and 1 with no value). Over amorphous materials of all sorts, they were 1% high and 2% for 50 bond lengths, and 1% high and 13% for 53 coordination numbers. No formation energy or thermal conductivity was compared.", "properties": {"density": {"bar": "met", "least_change_taken_as_resolved": "12%"}, "Young's modulus": {"bar": "missed, with an error in a change of 21% (23% among films), against a bar of 11% and 64% for predicting no change", "least_change_taken_as_resolved": "26%"}, "refractive index": {"bar": "missed, with an error in a change of 4.1% among films, against a bar of 3.5% and 19% for predicting no change", "least_change_taken_as_resolved": "7%"}, "dielectric constant κ": {"bar": "missed, with an error in a change of 37% (45% among films), against a bar of 15% and 90% for predicting no change", "least_change_taken_as_resolved": "57%"}, "Tauc gap": {"bar": "missed, with an error in a change of 23%, against a bar of 9% and 39% for predicting no change", "least_change_taken_as_resolved": "26%"}, "mean bond length": {"bar": "missed, with an error in a change of 2.7% among films, against a bar of 2% and 22% for predicting no change", "least_change_taken_as_resolved": "4%"}, "mean coordination number": {"bar": "missed, with an error in a change of 13% (15% among films), against a bar of 10% and 69% for predicting no change", "least_change_taken_as_resolved": "17%"}}}, "atoms_in_the_cell": {"Ge": 10, "O": 66, "Si": 23}, "density_g_per_cm3": 2.913, "youngs_modulus_gpa": 80.696, "mean_coordination": 4.0, "mean_bond_length_angstrom": 1.657, "formation_energy_ev_per_atom": -2.587, "static_dielectric_constant": 4.752, "refractive_index": 1.558, "tauc_gap_ev": 6.14, "bulk_modulus_gpa": 45.492, "shear_modulus_gpa": 33.502, "electronic_dielectric_constant": 2.396, "hse06_gap_between_levels_at_gamma_ev": 6.081, "failures": [], "structure_from_the_learned_potential": {"cubic_cell_side_angstrom": 11.164, "positions_angstrom": {"Ge": [[2.02, 8.673, 2.834], [6.406, 9.881, 0.39], [4.157, 2.015, 2.815], [3.96, 7.216, 4.697], [6.957, 5.523, 10.964], [8.816, 7.964, 0.675], [10.905, 1.463, 5.12], [8.191, 3.817, 2.182], [8.735, 10.31, 4.073], [4.63, 4.409, 6.791]], "O": [[3.004, 8.198, 9.829], [2.144, 3.046, 10.606], [3.74, 4.969, 1.726], [4.495, 3.998, 10.597], [9.63, 8.58, 8.477], [8.495, 1.033, 0.038], [9.89, 9.045, 10.99], [3.563, 0.508, 3.378], [0.738, 5.711, 5.993], [7.046, 9.963, 4.54], [1.104, 0.945, 9.676], [9.618, 6.616, 6.92], [3.598, 8.448, 3.538], [7.838, 8.552, 6.402], [9.649, 7.345, 2.032], [6.456, 0.179, 1.369], [7.431, 5.018, 6.818], [5.736, 2.288, 3.491], [10.737, 2.815, 9.46], [4.182, 1.615, 9.626], [7.306, 4.467, 3.541], [2.946, 10.512, 8.143], [8.368, 6.542, 10.944], [4.827, 9.224, 0.339], [5.67, 7.585, 5.001], [9.237, 0.65, 8.776], [9.956, 6.319, 4.337], [0.669, 9.712, 9.156], [5.313, 3.182, 7.779], [0.204, 2.387, 0.926], [7.192, 4.143, 0.815], [3.237, 10.435, 5.592], [7.438, 2.775, 5.511], [7.221, 10.233, 10.016], [0.434, 7.318, 10.05], [3.133, 3.196, 3.568], [9.85, 4.262, 2.008], [8.708, 2.987, 7.855], [5.315, 9.49, 6.729], [10.834, 1.858, 6.858], [9.692, 4.227, 5.784], [1.42, 1.015, 5.101], [7.322, 8.658, 1.219], [2.659, 5.901, 10.773], [1.915, 6.296, 8.275], [2.917, 4.516, 6.663], [9.788, 8.927, 4.187], [10.898, 2.477, 3.657], [6.738, 1.428, 9.109], [0.784, 7.562, 3.288], [6.908, 4.804, 9.396], [1.207, 4.432, 2.487], [9.533, 0.37, 5.045], [8.819, 10.796, 2.388], [3.117, 5.801, 4.028], [4.888, 0.754, 7.232], [2.335, 8.513, 1.144], [5.389, 6.293, 0.113], [8.161, 2.094, 2.422], [1.47, 10.182, 3.495], [4.016, 1.974, 1.086], [5.164, 5.866, 7.629], [2.713, 10.573, 10.761], [3.021, 7.217, 6.173], [5.254, 4.293, 5.171], [7.415, 7.123, 8.4]], "Si": [[6.425, 8.908, 5.667], [7.93, 0.537, 9.747], [2.755, 4.644, 2.96], [3.278, 9.121, 11.14], [10.739, 8.653, 9.653], [4.074, 10.548, 6.959], [1.895, 10.741, 9.37], [9.958, 2.031, 8.228], [0.002, 3.333, 2.287], [3.693, 2.611, 10.801], [5.3, 1.726, 8.449], [2.424, 11.146, 4.396], [2.144, 5.952, 6.736], [6.406, 3.431, 4.428], [7.985, 0.763, 1.561], [8.323, 3.721, 6.495], [4.053, 5.353, 0.198], [1.986, 6.931, 9.732], [6.716, 5.709, 8.088], [0.714, 2.289, 10.51], [10.311, 5.726, 5.776], [10.333, 7.597, 3.447], [8.642, 7.738, 7.54]]}}, "structure_relaxed_by_dft": {"cubic_cell_side_angstrom": 11.145, "positions_angstrom": {"Ge": [[2.018, 8.65, 2.833], [6.396, 9.865, 0.411], [4.151, 2.007, 2.796], [3.969, 7.197, 4.695], [6.949, 5.525, 10.934], [8.804, 7.961, 0.686], [10.892, 1.482, 5.115], [8.184, 3.829, 2.181], [8.729, 10.3, 4.067], [4.611, 4.387, 6.774]], "O": [[2.998, 8.175, 9.806], [2.14, 3.052, 10.571], [3.765, 4.947, 1.733], [4.492, 3.998, 10.569], [9.599, 8.577, 8.476], [8.482, 1.037, 0.038], [9.876, 9.054, 10.985], [3.569, 0.498, 3.374], [0.732, 5.702, 5.984], [7.037, 9.958, 4.528], [1.096, 0.95, 9.659], [9.604, 6.595, 6.934], [3.597, 8.434, 3.539], [7.839, 8.545, 6.385], [9.643, 7.332, 2.032], [6.446, 0.192, 1.382], [7.405, 5.009, 6.794], [5.734, 2.302, 3.455], [10.703, 2.817, 9.452], [4.171, 1.607, 9.594], [7.303, 4.48, 3.543], [2.943, 10.488, 8.132], [8.363, 6.544, 10.917], [4.817, 9.214, 0.337], [5.684, 7.562, 4.983], [9.228, 0.635, 8.76], [9.921, 6.31, 4.342], [0.663, 9.699, 9.134], [5.319, 3.167, 7.754], [0.213, 2.386, 0.929], [7.167, 4.15, 0.821], [3.214, 10.397, 5.581], [7.415, 2.761, 5.494], [7.221, 10.198, 10.016], [0.425, 7.311, 10.043], [3.119, 3.178, 3.557], [9.841, 4.279, 1.998], [8.677, 2.972, 7.844], [5.304, 9.457, 6.711], [10.823, 1.862, 6.857], [9.674, 4.208, 5.781], [1.425, 1.027, 5.088], [7.305, 8.639, 1.246], [2.646, 5.892, 10.781], [1.904, 6.264, 8.274], [2.895, 4.484, 6.653], [9.788, 8.922, 4.184], [10.883, 2.492, 3.65], [6.724, 1.399, 9.088], [0.79, 7.534, 3.3], [6.901, 4.79, 9.37], [1.212, 4.442, 2.474], [9.517, 0.389, 5.04], [8.819, 10.778, 2.376], [3.113, 5.792, 4.026], [4.874, 0.745, 7.2], [2.333, 8.481, 1.141], [5.379, 6.301, 0.099], [8.165, 2.104, 2.424], [1.463, 10.17, 3.471], [4.004, 1.961, 1.067], [5.135, 5.848, 7.615], [2.696, 10.55, 10.747], [3.025, 7.189, 6.172], [5.234, 4.29, 5.152], [7.383, 7.116, 8.379]], "Si": [[6.424, 8.893, 5.65], [7.922, 0.523, 9.733], [2.758, 4.636, 2.957], [3.27, 9.099, 11.118], [10.714, 8.648, 9.644], [4.064, 10.515, 6.94], [1.888, 10.728, 9.351], [9.935, 2.027, 8.219], [0.009, 3.344, 2.28], [3.689, 2.61, 10.765], [5.293, 1.71, 8.421], [2.418, 11.124, 4.383], [2.135, 5.93, 6.731], [6.394, 3.435, 4.41], [7.981, 0.772, 1.565], [8.296, 3.706, 6.482], [4.053, 5.347, 0.203], [1.974, 6.909, 9.726], [6.691, 5.699, 8.066], [0.708, 2.296, 10.494], [10.286, 5.711, 5.775], [10.318, 7.581, 3.453], [8.625, 7.727, 7.532]]}}, "run_times": ["melt and quench on the learned potential PET-MAD-S 1.6, 6 runs (99 to 102 atoms): 3,506 to 9,438 s each on 4 vCPUs (AMD EPYC, Intel Xeon).", "r²SCAN+rVV10 relaxation in VASP, 6 runs (99 to 102 atoms): 365 to 1,252 s each on 16 vCPUs (AMD EPYC, Intel Xeon).", "r²SCAN response to a field in VASP, 4 runs (99 to 102 atoms): 1,110 to 1,811 s each on 16 vCPUs (AMD EPYC, Intel Xeon).", "r²SCAN response to a field in VASP (again, by damped steps, as the Born charges had missed their sum rule), 3 runs (99 to 102 atoms): 1,234 to 3,696 s each on 16 vCPUs (AMD EPYC).", "r²SCAN+rVV10 force constants in VASP, 4 runs (99 to 102 atoms): 768 to 1,314 s each on 16 vCPUs (AMD EPYC, Intel Xeon).", "r²SCAN+rVV10 elastic constants in VASP, 6 runs (99 to 102 atoms): 1,489 to 3,454 s each on 16 vCPUs (AMD EPYC, Intel Xeon).", "HSE06 levels in VASP, 4 runs (99 to 102 atoms): 189 to 420 s each on 16 vCPUs (AMD EPYC, Intel Xeon).", "r²SCAN optical spectrum in VASP, 4 runs (99 to 102 atoms): 503 to 1,404 s each on 16 vCPUs (AMD EPYC, Intel Xeon)."]}